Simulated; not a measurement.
{"formula": "Sr2PdTiO6", "space_group": "Fm-3m", "property": "refractive index and optical absorption", "method": {"name": "r²SCAN by independent particles, moved to HSE06's gap, without excitons, local fields, phonons or spin–orbit coupling", "program": "dft", "known_error": "In our tests on 54 crystals with direct gaps over 1.2 eV, it missed the refractive index measured below the gap by 3% on average, while Abbe numbers were about a quarter too high, and absorption near the edge was often only half the measured."}, "notes": ["The onsets share the error of HSE06's gap. We have no test on such crystals, and in our tests on nine compounds of Pd, Pt or Ir without moments, none an oxide, fluoride or chloride, HSE06 missed the measured gap by 0.3 eV on average, either way.", "The remaining notes are on the crystal's structure and ground state.", "In our tests on compounds of Rh, Ir, Pd, Pt or Au with oxygen or a halogen, the gap in r²SCAN was typically 30 to 50% narrower than HSE06's, which may itself be too wide."], "caution": "Some of these results are doubtful; see the notes after them.", "structure": {"cell": {"a": 7.827}, "sites": [["Sr", "8c", 0.25, 0.25, 0.25], ["Pd", "4a", 0, 0, 0], ["Ti", "4b", 0.5, 0.5, 0.5], ["O", "24e", 0.2525, 0, 0]], "relaxed_in": "r²SCAN", "starting_structure": "a calculated one from the Alexandria database"}, "values": {"refractive_index_at_long_wavelengths": 2.47, "electronic_permittivity": 6.09, "refractive_index_at_589_nm": 2.67, "abbe_number": null, "onset_of_direct_absorption_at_1_per_μm_eV": 2.55, "onset_above_band_gap_eV": 0.15, "onset_of_direct_absorption_at_10_per_μm_eV": 3.17, "direct_absorption_at_589_nm_per_μm": 0, "efficiency_of_an_ideal_solar_cell_0.5_μm_thick_by_direct_absorption_percent": 11.2}, "ground_state": {"method": "r²SCAN", "program": "dft", "energy_above_hull_meV_per_atom": 9, "magnetic_order": "none"}, "notes_on_the_results": {"notes": ["Every transition is moved up by 1.30 eV, which makes the least direct gap 2.41 eV, as in HSE06. That is also its band gap, to within 0.02 eV.", "The transition across r²SCAN's least direct gap, at X, is forbidden or nearly so: its Kane energy 2|p|²/m is under 0.01 eV. The first transition at that point whose mean Kane energy is 1 eV or more lies 1.26 eV higher.", "Up to 9 eV, the mean ε₂, smoothed by 0.1 eV, has peaks of 9.2 at 3.7 eV and 11 at 5.7 eV.", "The index rises by 0.2421 from 656 to 486 nm, for an Abbe number of 6.9, which doesn't count, since the crystal absorbs at or near those wavelengths.", "Sunlight (AM1.5G) offers 7.5 mA/cm² above the band gap of 2.40 eV, of which a film 500 nm thick on a mirror, with no reflection at its front, absorbs 5.8. With only the radiative loss of a perfect absorber with that gap, a film's efficiency would be 11.2%. That is as uncertain as the absorption near the edge.", "The shift exceeds the gap that it corrects, so the strength of the absorption near the edge is uncertain.", "The remaining notes are on the crystal's structure and ground state.", "Another structure of this formula, one built by analogy with a form of Sr₂CePdO₆, in space group P2_1/c, lies 5 meV per atom below the crystal."]}, "run_times": {"this_property": ["HSE06 single point with band energies (10 atoms, 5×5×5 k-mesh, bands at 2 k-points): 14 s on 16 vCPUs (AMD EPYC).", "r²SCAN single point with independent-particle optics (10 atoms, 5×5×5 k-mesh, 91 bands, k·p interpolation between the k-points): 25 s on 4 vCPUs (AMD EPYC).", "r²SCAN single point with independent-particle optics (10 atoms, 5×5×5 k-mesh, 1 k-point for the optics, 34 empty bands): 7 s on 4 vCPUs (AMD EPYC).", "Together these used 5.9 vCPU-minutes."]}}